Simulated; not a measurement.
{"formula": "Na3AlF7", "space_group": "P-1", "property": "magnetic ground state among collinear orders", "method": {"name": "r²SCAN", "program": "dft", "known_error": "On insulators without a U in our tests, it told rightly whether a magnet has a net moment or is an antiferromagnet in 124 of 135, missed measured ordered moments by 0.4 μB on average, and gave an order to 9 of 22 that really have none. Its competing phases and elements may have used any of our builds. Put on one zero, their energies agreed within 0.13 meV per atom in nine of ten, but about one magnetic run in fifty ended in another state."}, "notes": ["The moments are spins alone, and a site's is that within a sphere whose radius is about 0.4 of its atom's shortest bond.", "A label such as F4 counts that element's sites, in the structure's order.", "Where the moments lie on non-metals, the gap in r²SCAN can be far narrower than a hybrid functional's."], "caution": "Some of these results are doubtful; see the notes after them.", "structure": {"cell": {"a": 5.323, "b": 5.478, "c": 5.567, "alpha": 90.11, "beta": 115.91, "gamma": 114.7}, "sites": [["Na", "1a", 0, 0, 0], ["Na", "2i", 0.4712, 0.685, 0.2551], ["Al", "1g", 0, 0.5, 0.5], ["F", "1d", 0.5, 0, 0], ["F", "2i", 0.1326, 0.3185, 0.3545], ["F", "2i", 0.1428, 0.3801, 0.8141], ["F", "2i", 0.3883, 0.7957, 0.6231]], "relaxed_in": "r²SCAN", "starting_structure": "a calculated one from the Alexandria database"}, "values": {"magnetic_order": "ferromagnetic", "kind_of_order_is_decided_in_this_method": false, "net_moment_μB_per_formula_unit": 1.0, "magnetisation_T": 0.09, "site_moments_μB": {"F4": 0.19, "F1": 0.61}}, "ground_state": {"method": "r²SCAN", "program": "dft", "energy_above_hull_meV_per_atom": 57}, "notes_on_the_results": {"notes": ["The lowest orders that were compared lie within 1 meV per magnetic atom of each other, so in this method the crystal would order only below about 10 K, if at all, unless other pairs of spins couple more strongly.", "The crystal's relaxation moved far from the starting structure.", "The crystal's relaxation began in space group P1 with 11 atoms in the primitive cell, and ended within 0.03 Å of the higher symmetry of space group P-1.", "The magnetic order is undecided, since the lowest states are too close to rank with confidence. One of them has opposed spins and no net moment, and the values are for another.", "This is the lowest state found from 13 collinear starts. With the two compared states relaxed and with the full k-points, the best other state, in which the share of F1–F1 pairs that are opposed is none at 5.32 Å, all at 5.48 Å and none at 5.57 Å, lies within 0.1 meV per magnetic atom of it. The gap depends on the order: in r²SCAN and on the same k-points, another state, with opposed spins and no net moment, has a gap that is 0.05 eV wider. The atoms that count as magnetic here are 1/7 of the F."]}}